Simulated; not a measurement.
{"formula": "C21H16Cl2O", "space_group": "C2/c", "property": "orbital make-up of the electronic states", "method": {"name": "r²SCAN+rVV10, with Löwdin's projections of the states", "program": "our DFT code", "known_error": "In our tests on 61 crystals, our DFT code and VASP agreed within 0.05 eV on a centre and 1 point on a share nine times in ten, but another choice of orbitals often changes a share by 10 to 60% of itself, and typically moves a centre by 0.1 eV, or by 0.3 for an early metal's d and 0.7 for a metal's p."}, "notes": ["Our DFT code projects the states on free atoms' orbitals, made orthogonal by Löwdin's method, and our own script averages over energy, so counts and shares are approximate.", "A shell's centre is the mean energy of the middle 80% of its filled states, over all its element's atoms, and its marks are the means around their 10% and 90% points. Its count includes its share of the bonds, so a formally empty shell has one too.", "What a shell has below the lowest energy that is counted, as in the 2s bands of N, O and F, is left out, so its count can be short.", "Energies are from the valence-band top, and states are counted down to −12 eV. A shell may have gaps between its marks, so its centre is a mean and needn't be a level. Weight in a distant band can pull a mark far out, and the centre too.", "The shares of the highest filled and the lowest empty state are means over any states that are degenerate with them. Those within 0.3 eV can differ, since a flatter band nearby can outweigh that state.", "The rest of the states lies in shells that aren't named, such as most elements' outer s, or in no orbital, as between the atoms."], "caution": "The crystal's structure or ground state is in some doubt; see the notes after the results.", "values": {"filled_shells": {"C 2p": {"electrons_per_atom": 2.8, "centre_eV": -5.04, "lower_mark_eV": -9.5, "upper_mark_eV": -1.4}, "H 1s": {"electrons_per_atom": 0.7, "centre_eV": -5.64, "lower_mark_eV": -9.8, "upper_mark_eV": -3.3}, "O 2p": {"electrons_per_atom": 4.6, "centre_eV": -2.76, "lower_mark_eV": -6.2, "upper_mark_eV": -0.2}, "Cl 3p": {"electrons_per_atom": 5.1, "centre_eV": -3.7, "lower_mark_eV": -7.0, "upper_mark_eV": -2.0}}, "shares_within_0.3_eV_of_the_valence_band_top_percent": {"C 2p": 65, "O 2p": 27, "Cl 3p": 3, "H 1s": 3, "the rest": 2}, "shares_within_0.3_eV_of_the_conduction_band_bottom_percent": {"C 2p": 83, "O 2p": 11, "Cl 3p": 2, "H 1s": 1, "the rest": 2}, "shares_of_the_highest_filled_state_percent": {"C 2p": 69, "O 2p": 22, "Cl 3p": 5, "H 1s": 3, "the rest": 2}, "shares_of_the_lowest_empty_state_percent": {"C 2p": 81, "O 2p": 13, "Cl 3p": 2, "H 1s": 1, "the rest": 2}}, "structure": {"cell": {"a": 19.74, "b": 10.766, "c": 7.497, "beta": 89.77}, "sites": [["C", "4e", 0, 0.0049, 0.25], ["C", "4e", 0, 0.1349, 0.25], ["C", "4e", 0, 0.4023, 0.25], ["C", "8f", 0.0565, 0.2052, 0.1824], ["C", "8f", 0.0571, 0.3314, 0.1775], ["C", "8f", 0.0632, 0.0666, 0.7399], ["C", "8f", 0.065, 0.1832, 0.6555], ["C", "8f", 0.1136, 0.4033, 0.0942], ["C", "8f", 0.1232, 0.0243, 0.8204], ["C", "8f", 0.1236, 0.2533, 0.6485], ["C", "8f", 0.1817, 0.2085, 0.7301], ["C", "8f", 0.1821, 0.0943, 0.8165], ["H", "8f", 0.02, 0.2199, 0.5926], ["H", "8f", 0.0983, 0.1553, 0.1216], ["H", "8f", 0.0937, 0.4611, -0.0136], ["H", "8f", 0.123, 0.0625, 0.3933], ["H", "8f", 0.1237, 0.3423, 0.582], ["H", "8f", 0.1368, 0.4656, 0.1919], ["H", "8f", 0.1524, 0.3417, 0.0408], ["H", "8f", 0.2274, 0.062, 0.8829], ["O", "4e", 0, 0.5177, 0.25], ["Cl", "8f", 0.246, 0.2004, 0.2695]], "relaxed_in": "r²SCAN+rVV10", "starting_structure": "a measured one from the Crystallography Open Database"}, "ground_state": {"method": "r²SCAN+rVV10", "program": "our DFT code", "energy_above_hull_meV_per_atom": 189, "magnetic_order": "none"}, "notes_on_the_results": {"notes": ["The remaining notes are on the crystal's structure and ground state.", "In our tests on crystals of molecules, so narrow a gap in r²SCAN+rVV10 was typically 25 to 40% narrower than HSE06's, which may itself be too narrow."]}, "run_times": {"this_property": ["Our DFT code, r²SCAN+rVV10 single point with density of states (80 atoms, 36 k-points, 288-point k-mesh for the density of states): 3.8 min on 16 vCPUs (Intel Xeon)."]}}